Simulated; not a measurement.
{"formula": "Ga3AlN4", "space_group": "P-43m", "property": "piezoelectric response", "method": {"name": "r²SCAN, from the Berry phases and stresses of strained cells, the Born charges and the vibrations at Γ, at 0 K", "program": "dft", "known_error": "In our tests of r²SCAN on three crystals like wurtzite, d₃₃ was 2 to 20% from the measured one, and a soft crystal's coefficients, or those whose electrons' and atoms' parts largely cancel, can be much further off."}, "notes": ["The coefficients are the independent ones of one domain, in Voigt's notation, with x along a and y in the plane of a and b. e is for a held strain, and d for a free crystal.", "The remaining notes are on the crystal's structure and ground state.", "The gap in r²SCAN is typically 20 to 30% too narrow, by our tests."], "structure": {"cell": {"a": 4.466}, "sites": [["Ga", "3c", 0, 0.5, 0.5], ["Al", "1a", 0, 0, 0], ["N", "4e", 0.2447, 0.2447, 0.2447]], "relaxed_in": "r²SCAN", "starting_structure": "a calculated one from the Open Quantum Materials Database"}, "values": {"largest_longitudinal_e_C_per_m2": 0.46, "largest_longitudinal_d_pC_per_N": 1.4, "largest_shear_d_pC_per_N": 2.3, "size_of_hydrostatic_d_pC_per_N": 0.0, "largest_longitudinal_g_mV_m_per_N": 16.2, "largest_thickness_coupling_k2_percent": 0.6, "largest_shear_thickness_coupling_k2_percent": 1.1, "largest_clamped_film_e31f_C_per_m2": 0.4, "largest_harvesting_figure_GPa": 1.9, "e_C_per_m2": {"e14": 0.4}, "d_pC_per_N": {"d14": 2.3}, "elastic_constants_GPa": {"C11": 291, "C12": 156, "C44": 168}}, "ground_state": {"method": "r²SCAN", "program": "dft", "energy_above_hull_meV_per_atom": 12, "magnetic_order": "none"}, "notes_on_the_results": {"notes": ["The longitudinal e is largest in size along [111], at +0.46 C/m². Of that, −0.95 comes from the electrons with the atoms held, and +1.41 from the atoms' shifts, to which the vibration at 572 cm⁻¹ (82% N, by kinetic energy) gives +1.01.", "A plate's most nearly longitudinal thickness vibration has a coupling k² of up to 0.6%, with the plate's normal along [111]. Along it, the static permittivity with the cell held is 9.4, and the stiffness against stretching is 425 GPa. A shear thickness vibration's k² is up to 1.1%, with the normal along [110]. Its motion is along (x, y, z) = (0.00, 0.00, 1.00), with an e of 0.40 C/m² in size and a stiffness at zero field of 168 GPa. The static permittivity along that normal is 9.4.", "In a film that its substrate holds in the plane, the transverse coefficient e₃₁,f, which is the charge on its faces for a stretch in the plane, is up to 0.40 C/m² in size, with the film's normal along [001]. With that normal, e₃₁,f is −0.40 C/m² for a stretch along (x, y, z) = (0.71, −0.71, 0.00), against +0.40 for one across that. Of the −0.40, +0.83 comes from the electrons with the atoms held, and −1.23 from the atoms' shifts, to which the vibration at 572 cm⁻¹ (82% N, by kinetic energy) gives −0.87. The harvesting figure e₃₁,f²/ε is up to 1.9 GPa, with the normal along [001], where the film's relative permittivity is 9.4.", "In size, the largest longitudinal d is 1.4 pC/N, along [111]. The largest voltage coefficient g of a plate with electrodes on its faces, which is d over the free crystal's permittivity, both along its normal, is 16.2 mV m/N, along [111]. The largest shear coefficient of any cut is 2.3 pC/N in size, with the field along [001], and the shear in the plane normal to the field. The crystal isn't polar, so an equal pressure on all sides gives no polarisation.", "The remaining notes are on the crystal's structure and ground state.", "Another structure of this formula, one from the Materials Project in space group Pm, lies 8 meV per atom below the crystal."]}, "run_times": {"this_property": ["r²SCAN DFPT Γ-point phonons, permittivity and Born charges with their ground state (8 atoms, 256 k-points, further k-points of its own for the field's response): 11 s on 16 vCPUs (AMD EPYC).", "r²SCAN single point with Berry-phase polarisation, 3 runs (8 atoms, 6×6×6 k-mesh): 9 to 16 s each on 4 vCPUs (AMD EPYC), summing to 39 s.", "Together these used 5.5 vCPU-minutes."]}}